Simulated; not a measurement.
{"subject": "a clean grain boundary", "material": "Zr (hcp)", "boundary": "Σ19 (32-50)[0001] symmetric tilt boundary", "method": "Plane-wave PAW DFT in our DFT code, at 0 K, without vibrations or spin–orbit coupling. The cell is a periodic bicrystal of 86 atoms, with two equivalent boundaries about 14 Å apart. r²SCAN relaxed its atoms (to 0.01 eV/Å, from a shaken start in place of the program's test for saddles) and its third vector, with the other two held at r²SCAN's bulk lattice. The boundary's energy is the bicrystal's excess over the perfect crystal, on the same k-points in the plane. The work of separation is the energy to part one boundary into two faces in the same repeat, so it has no plastic work and no larger reconstruction. The faces are as the cut leaves them, and may keep part of the boundary. r²SCAN relaxed the faces on a coarser mesh, and their energy is on the bicrystal's. The values in PBEsol and RPBE are single points on r²SCAN's structures, scaled evenly to each method's own bulk volume. The bicrystal's mesh has 54 k-points, a Gaussian smearing of 0.15 eV is extrapolated to none, and the smooth cutoff's middle is 450 eV in r²SCAN, 450 eV in PBEsol and 450 eV in RPBE. The search for lower electronic states was on for these energies.", "search": "Potentials only proposed the structures. 11,949 trials, many with annealing, varied the grains' slide and the boundary's number of atoms, in repeats of up to 2 coincidence cells. Most ran on the learned potential NEP89, and the learned potential PET-MAD ranked the best. The first two searches, which were independent, ended on the same energy. r²SCAN relaxed 4 candidates, and this is the lowest that ended soundly, or the simplest within 0.003 J/m² plus 0.7% of it. The cut is the weakest that the potential found among 76 flat and wavy ones, with the two weakest compared in r²SCAN.", "lab_check": "This sort missed its lab check, of clean boundaries in metals. The median of three of our higher-energy boundaries stood for a polycrystal. The energies were measured hot, and ours are at 0 K. Works of separation are unchecked.", "our_tests": "These are of samples from all our crystals. Of 62 boundaries searched again, about three times as long and from other seeds, 4 fell by 3 to 5% in energy and no other by over 1%. In 30, grains 1.7 times as thick changed the energy by 1.3% on average (at most 6.5%), and the excess volume by 0.03 Å (10% of its mean). Relaxing 13 again, with no symmetry and the program's own tolerances and test for saddles, left 12 within 0.5%, while one grain of the other transformed. On six, VASP's r²SCAN was within 3% of our DFT code's in the work of separation, and in the energy within 4%, or 0.003 J/m² for a twin of 0.02.", "doubts": ["In our r²SCAN single points the ω phase lies about 15 meV an atom below hcp, so an ω-like core would be favoured.", "Some of these results are doubtful; see the notes after them."], "geometry": {"relation": "The upper grain is the lower one turned by 180° about the boundary's normal.", "disorientation_deg": 13.2, "lower_grain's_directions": {"x": "[0001]", "y": "[7-810]"}, "r²SCAN_lattice_constants_A": [3.245, 3.245, 5.154], "in_series": ["symmetric tilt about [0001], at 13.2° (the tilt angle, which is 0° on (11-20))", "twins by 180° about the boundary's normal"]}, "boundary_energy_J_m2": {"r²SCAN": 0.505, "PBEsol": 0.462, "RPBE": 0.47}, "work_of_separation_J_m2": {"r²SCAN": 3.13, "PBEsol": 3.35, "RPBE": 2.73}, "agreement": "The methods agree on the sign of the boundary's energy, and span 9% of r²SCAN's value. The methods agree on the sign of the work of separation, and span 20% of r²SCAN's value.", "r²SCAN_plain_faces": {"about": "r²SCAN relaxed the perfect crystal's slab, 14 Å thick or more and in its smallest repeat, at the flat cut on this plane that the potential found weakest. Where the grains' planes differ, it's the mean of their two slabs. The work to those faces is the work of that cleaving less the boundary's energy.", "work_of_cleaving_the_perfect_crystal_J_m2": 3.58, "work_of_separation_to_those_faces_J_m2": 3.08}, "r²SCAN_form": {"about": "A bond joins atoms within 3.9 Å. An atom is disturbed if its nearest shells, of twelve or more atoms, lie, as a root mean square, over a tenth of the shortest bond from their places in either grain. A hole's radius is the distance from its middle to the nearest nucleus. Counts are for one boundary.", "excess_volume_A3_per_A2": 0.04, "repeat_in_coincidence_cells": 1, "repeat's_area_A2": 72.9, "the_boundary's_plane_is": "a mirror", "disturbed_atoms_per_nm2": 17.8, "net_bonds_missing_per_nm2": 0.0, "bonds_cut_in_separation_per_nm2": 41.2, "shortest_distances_A": {"bicrystal": {"Zr–Zr": 2.86}, "bulk": {"Zr–Zr": 3.19}}, "roomiest_hole's_radius_A": {"bicrystal": 2.31, "bulk": 2.27}}, "r²SCAN_sites": {"about": "The 12 most disturbed of the boundary's unlike sites, and then the bulk's.", "columns": ["element", "height_over_the_boundary_A", "in_each_repeat", "bonds", "shortest_bond_A", "mean_bond_A", "voronoi_volume_A3"], "rows": [["Zr", 0.0, 1, 13, 2.86, 3.27, 23.1], ["Zr", 1.69, 2, 14, 3.03, 3.41, 26.3], ["Zr", 1.47, 2, 11, 2.94, 3.12, 22.1], ["Zr", 0.0, 1, 11, 2.86, 3.24, 24.4], ["Zr", 2.87, 2, 11, 2.88, 3.15, 22.7], ["Zr", 0.0, 1, 12, 3.14, 3.16, 22.3], ["Zr", 0.0, 1, 12, 3.09, 3.25, 24.3], ["Zr", 0.0, 1, 12, 3.14, 3.19, 23.0], ["Zr", 3.57, 2, 12, 3.04, 3.3, 25.0], ["Zr", 4.48, 2, 12, 3.05, 3.21, 23.1], ["Zr", 1.49, 2, 12, 2.99, 3.17, 22.4], ["Zr", 1.72, 2, 12, 3.15, 3.24, 24.0], ["Zr", "bulk", null, 12, 3.19, 3.22, 23.5]]}, "r²SCAN_other_forms": [{"repeat_in_coincidence_cells": 1, "boundary_energy_J_m2": 0.524, "excess_volume_A3_per_A2": -0.07}, {"repeat_in_coincidence_cells": 1, "boundary_energy_J_m2": 0.531, "excess_volume_A3_per_A2": -0.03}], "r²SCAN_structure": {"about": "The relaxed bicrystal, in Cartesian Å. One boundary lies at z = 13.90, and the other at about 0.", "cell": [[5.154, 0.0, 0.0], [0.0, 14.145, 0.0], [0.0, 0.0, 27.81]], "atoms": ["Zr 1.29 8.24 0.00", "Zr 3.87 10.04 0.00", "Zr 3.87 4.11 0.00", "Zr 1.29 13.69 0.00", "Zr 3.87 1.24 0.00", "Zr 1.29 5.43 1.47", "Zr 3.87 7.16 1.49", "Zr 1.29 10.93 1.64", "Zr 1.29 2.42 1.69", "Zr 3.87 12.74 1.72", "Zr 3.87 4.23 2.87", "Zr 1.29 8.04 3.14", "Zr 3.87 9.87 3.19", "Zr 1.29 13.63 3.41", "Zr 3.87 1.27 3.57", "Zr 1.29 4.96 4.48", "Zr 3.87 6.86 4.57", "Zr 1.29 10.69 4.83", "Zr 3.87 12.53 5.08", "Zr 1.29 2.00 5.37", "Zr 3.87 3.82 5.90", "Zr 1.29 7.67 6.24", "Zr 3.87 9.58 6.34", "Zr 1.29 13.24 6.86", "Zr 3.87 0.90 7.05", "Zr 1.29 4.57 7.57", "Zr 3.87 6.48 7.66", "Zr 1.29 10.33 8.01", "Zr 3.87 12.15 8.53", "Zr 1.29 1.61 8.83", "Zr 3.87 3.45 9.08", "Zr 1.29 7.28 9.34", "Zr 3.87 9.18 9.42", "Zr 1.29 12.87 10.33", "Zr 3.87 0.52 10.50", "Zr 1.29 4.28 10.72", "Zr 3.87 6.11 10.76", "Zr 1.29 9.91 11.03", "Zr 1.29 1.40 12.18", "Zr 3.87 11.73 12.21", "Zr 3.87 3.22 12.27", "Zr 1.29 6.99 12.41", "Zr 3.87 8.71 12.43", "Zr 3.87 5.90 13.90", "Zr 1.29 4.10 13.90", "Zr 1.29 10.04 13.90", "Zr 3.87 0.46 13.90", "Zr 1.29 12.90 13.90", "Zr 3.87 8.71 15.38", "Zr 1.29 6.99 15.40", "Zr 3.87 3.22 15.54", "Zr 3.87 11.73 15.60", "Zr 1.29 1.40 15.63", "Zr 1.29 9.91 16.78", "Zr 3.87 6.11 17.05", "Zr 1.29 4.28 17.09", "Zr 3.87 0.52 17.31", "Zr 1.29 12.87 17.47", "Zr 3.87 9.18 18.39", "Zr 1.29 7.28 18.47", "Zr 3.87 3.45 18.73", "Zr 1.29 1.61 18.98", "Zr 3.87 12.15 19.28", "Zr 1.29 10.33 19.80", "Zr 3.87 6.48 20.15", "Zr 1.29 4.57 20.24", "Zr 3.87 0.90 20.76", "Zr 1.29 13.24 20.95", "Zr 3.87 9.58 21.47", "Zr 1.29 7.67 21.56", "Zr 3.87 3.82 21.91", "Zr 1.29 2.00 22.44", "Zr 3.87 12.53 22.73", "Zr 1.29 10.69 22.98", "Zr 3.87 6.86 23.24", "Zr 1.29 4.96 23.33", "Zr 3.87 1.27 24.24", "Zr 1.29 13.63 24.40", "Zr 3.87 9.87 24.62", "Zr 1.29 8.04 24.67", "Zr 3.87 4.23 24.94", "Zr 3.87 12.74 26.09", "Zr 1.29 2.42 26.11", "Zr 1.29 10.93 26.17", "Zr 3.87 7.16 26.32", "Zr 1.29 5.43 26.34"]}, "notes_on_the_results": {"doubts": ["Few or none of the search's random starts led straight to this form, so a lower one may well exist.", "A lower candidate was set aside, since its grains had distorted to their middles or its relaxation hadn't ended.", "With all its atoms free, the cleaved cell's thin grains or its second boundary changed, and r²SCAN's work of separation was 2.81 J/m². So the half of it around that boundary was held, which can leave the work a few per cent high.", "On the final mesh the cleaved cell has a force of 0.4 eV/Å left, counting its held atoms.", "The grains are distorted even in their middles (an atom's neighbours lie up to 0.20 Å from their places), so the two boundaries interact. ", "Its other forms may differ from it only in their grains' thickness.", "In r²SCAN, PBEsol and RPBE the cleaved cell is spin-polarised."]}, "run_times": ["search for the boundary's low forms, on the learned potential NEP89 (in LAMMPS) and the learned potential PET-MAD, 4 runs: 834 to 1,083 s each on 16 vCPUs (AMD EPYC, Intel Xeon).", "r²SCAN relaxation of the bulk, in our DFT code (2 atoms): 30 s on 16 vCPUs (AMD EPYC).", "r²SCAN relaxation of one form of the boundary, with single points of it and of the perfect crystal, in our DFT code, 4 runs (80 to 86 atoms): 338 to 1,039 s each on 16 vCPUs (AMD EPYC, Intel Xeon).", "r²SCAN single points of the bicrystal and the perfect crystal, in our DFT code, 3 runs (80 to 86 atoms): 45 to 131 s each on one H100.", "search for the weakest cut, on the learned potential PET-MAD, 2 runs (86 atoms): 84 to 171 s each on 16 vCPUs (AMD EPYC).", "r²SCAN relaxation and single point of the cleaved cell, in our DFT code, 4 runs (44 to 86 atoms): 51 to 254 s each on one H100.", "r²SCAN relaxation and single point of the cleaved cell, in our DFT code (86 atoms): 11,736 s on 16 vCPUs (Intel Xeon).", "PBEsol relaxation of the bulk, in our DFT code (2 atoms): 18 s on 16 vCPUs (AMD EPYC).", "PBEsol single points of the bicrystal and the perfect crystal, in our DFT code (86 atoms): 24 s on one H100.", "PBEsol single point of the cleaved cell, in our DFT code (86 atoms): 24 s on one H100.", "RPBE relaxation of the bulk, in our DFT code (2 atoms): 19 s on 16 vCPUs (AMD EPYC).", "RPBE single points of the bicrystal and the perfect crystal, in our DFT code (86 atoms): 24 s on one H100.", "RPBE single point of the cleaved cell, in our DFT code (86 atoms): 24 s on one H100.", "search for the perfect crystal's weakest flat cut, on the learned potential PET-MAD (44 atoms): 23 s on 8 vCPUs (AMD EPYC)."]}